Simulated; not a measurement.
{"formula": "Zr8N7", "space_group": "C2/m", "property": "plasma frequency and Fermi velocity", "method": {"name": "r²SCAN", "program": "The DFT code and BoltzTraP2 26.3.1", "known_error": "In our tests on 28 metals, its plasma frequencies missed the measured ones by 13% in the median and were mostly too high, most of all in the magnets Fe and FeSn, at 1.7 and 2.6 times the measured."}, "notes": ["BoltzTraP2 interpolated the bands from 2112 irreducible k-points. The sums over the Fermi surface are at 300 K, without spin–orbit coupling. The plasma frequency is Drude's, unscreened. All electrons are taken to have one mean free path λ, which isn't calculated. Correlations that make electrons heavier are left out."], "values": {"plasma_frequency_eV": 3.75, "rms_fermi_velocity_1e5_m_per_s": 4.85, "resistivity_times_mean_free_path_1e-16_ohm_m2": 18.5, "lowest_plasma_frequency_eV": 3.41, "highest_plasma_frequency_eV": 3.97, "resistivity_times_mean_free_path_along_best_axis_1e-16_ohm_m2": 16.4, "resistivity_times_mean_free_path_along_worst_axis_1e-16_ohm_m2": 21.1}, "structure": {"cell": {"a": 11.255, "b": 6.495, "c": 5.617, "beta": 109.68}, "sites": [["Zr", "4i", 0.1248, 0, 0.749], ["Zr", "4i", 0.3722, 0, 0.2579], ["Zr", "8j", 0.1273, 0.2441, 0.2563], ["N", "2a", 0, 0, 0], ["N", "4e", 0.25, 0.25, 0], ["N", "4h", 0, 0.2486, 0.5], ["N", "4i", 0.249, 0, 0.4987]], "relaxed_in": "r²SCAN", "starting_structure": "a calculated one from the Open Quantum Materials Database"}, "ground_state": {"method": "r²SCAN", "program": "dft", "energy_above_hull_meV_per_atom": 1, "magnetic_order": "none"}, "notes_on_the_results": {"notes": ["The plasma frequency is 3.97 eV at 29° from the normal to the ab plane, 3.85 along b and 3.41 at 29° from a, with a root mean square of 3.75.", "The resistivity times λ is 16.4 × 10⁻¹⁶ Ω m² at 20° from the normal to the ab plane, 18.7 along b and 21.1 at 20° from a, with a harmonic mean of 18.5."]}, "run_times": {"this_property": ["r²SCAN single point with band energies, 8 runs (15 atoms, 216 k-points): from 11 s (bands at 116 k-points) to 33 s (bands at 1,056 k-points) on 16 vCPUs (AMD EPYC), summing to 2.8 min.", "BoltzTraP2, band interpolation and Boltzmann transport, 4 runs (15 atoms, 6 bands): from 3 s (116 irreducible k-points) to 15 s (2,112 irreducible k-points) on 4 vCPUs (AMD EPYC), summing to 28 s.", "Together these used 46 vCPU-minutes."]}}